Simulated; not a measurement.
{"formula": "Zn3P2S8", "space_group": "P-4n2", "property": "infrared spectrum", "method": {"name": "r²SCAN, from the harmonic vibrations at Γ and the Born charges", "program": "dft", "known_error": "In our tests of r²SCAN on 200 measured infrared and Raman lines of 41 crystals, half of the frequencies were within 1.6% and nine in ten within 7%, soft ones worst, but no intensity was compared with a measurement."}, "notes": ["By symmetry, the optical modes are 8A1 + 9B1, seen in Raman spectra alone; 9B2 + 20E, seen in both Raman and infrared spectra; and 9A2, seen in neither.", "Only a few kinds of bond are examined in naming a mode's motion, so it may also stretch others.", "The lines are at their harmonic, transverse frequencies. Stability away from Γ wasn't calculated. Intensities are areas, averaged over directions and for a mole of the formula as it's written. A relative one has the largest as 100, and is null where symmetry forbids the line. Brackets give the direction of the field that is absorbed. Only the main shares of the kinetic energy are given.", "The remaining notes are on the crystal's structure and ground state.", "The gap in r²SCAN is typically 20 to 30% too narrow, by our tests."], "caution": "Some of these results are doubtful; see the notes after them.", "structure": {"cell": {"a": 7.833, "c": 9.096}, "sites": [["Zn", "2a", 0, 0, 0], ["Zn", "4h", 0, 0.5, 0.0154], ["P", "4f", 0.2423, 0.2577, 0.25], ["S", "8i", 0.0235, 0.7485, 0.8622], ["S", "8i", 0.0312, 0.237, 0.3749]], "relaxed_in": "r²SCAN", "starting_structure": "a measured one from the Crystallography Open Database"}, "values": {"infrared_active_lines": 29, "strongest_line_cm-1": 539, "its_intensity_km_per_mol": 972, "total_intensity_km_per_mol": 4254, "highest_polar_longitudinal_frequency_cm-1": 629, "lines": [{"frequency_cm-1": 70, "symmetry": "E (⊥ c)", "relative_intensity": 0, "raman_active": true, "kinetic_energy": "Zn 70%, S 30%"}, {"frequency_cm-1": 72, "symmetry": "A1", "relative_intensity": null, "raman_active": true, "kinetic_energy": "Zn 67%, S 29%"}, {"frequency_cm-1": 77, "symmetry": "B2 (∥ c)", "relative_intensity": 0, "raman_active": true, "kinetic_energy": "Zn 57%, S 38%"}, {"frequency_cm-1": 87, "symmetry": "E (⊥ c)", "relative_intensity": 0, "raman_active": true, "kinetic_energy": "S 64%, Zn 32%"}, {"frequency_cm-1": 90, "symmetry": "B2 (∥ c)", "relative_intensity": 7, "raman_active": true, "kinetic_energy": "S 59%, Zn 40%"}, {"frequency_cm-1": 91, "symmetry": "A2", "relative_intensity": null, "raman_active": false, "kinetic_energy": "S 70%, Zn 23%"}, {"frequency_cm-1": 93, "symmetry": "E (⊥ c)", "relative_intensity": 6, "raman_active": true, "kinetic_energy": "Zn 60%, S 35%"}, {"frequency_cm-1": 97, "symmetry": "E (⊥ c)", "relative_intensity": 6, "raman_active": true, "kinetic_energy": "S 53%, Zn 44%"}, {"frequency_cm-1": 98, "symmetry": "B1", "relative_intensity": null, "raman_active": true, "kinetic_energy": "S 71%, Zn 21%"}, {"frequency_cm-1": 102, "symmetry": "E (⊥ c)", "relative_intensity": 0, "raman_active": true, "kinetic_energy": "Zn 66%, S 31%"}, {"frequency_cm-1": 103, "symmetry": "E (⊥ c)", "relative_intensity": 1, "raman_active": true, "kinetic_energy": "S 67%, Zn 29%"}, {"frequency_cm-1": 104, "symmetry": "B1", "relative_intensity": null, "raman_active": true, "kinetic_energy": "Zn 80%, S 16%"}, {"frequency_cm-1": 107, "symmetry": "A2", "relative_intensity": null, "raman_active": false, "kinetic_energy": "Zn 56%, S 41%"}, {"frequency_cm-1": 118, "symmetry": "A1", "relative_intensity": null, "raman_active": true, "kinetic_energy": "S 88%", "motion": "shifts PS₄ groups"}, {"frequency_cm-1": 122, "symmetry": "B2 (∥ c)", "relative_intensity": 0, "raman_active": true, "kinetic_energy": "S 71%, P 21%", "motion": "shifts PS₄ groups"}, {"frequency_cm-1": 130, "symmetry": "E (⊥ c)", "relative_intensity": 2, "raman_active": true, "kinetic_energy": "S 44%, Zn 34%, P 22%"}, {"frequency_cm-1": 132, "symmetry": "B1", "relative_intensity": null, "raman_active": true, "kinetic_energy": "Zn 70%, S 29%"}, {"frequency_cm-1": 133, "symmetry": "A2", "relative_intensity": null, "raman_active": false, "kinetic_energy": "S 61%, P 26%", "motion": "shifts PS₄ groups"}, {"frequency_cm-1": 141, "symmetry": "E (⊥ c)", "relative_intensity": 0, "raman_active": true, "kinetic_energy": "Zn 62%, S 36%"}, {"frequency_cm-1": 199, "symmetry": "E (⊥ c)", "relative_intensity": 0, "raman_active": true, "kinetic_energy": "S 69%, Zn 18%", "motion": "bends PS₄ groups"}, {"frequency_cm-1": 199, "symmetry": "A1", "relative_intensity": null, "raman_active": true, "kinetic_energy": "S 84%", "motion": "bends PS₄ groups"}, {"frequency_cm-1": 207, "symmetry": "B1", "relative_intensity": null, "raman_active": true, "kinetic_energy": "S 75%, P 19%", "motion": "bends PS₄ groups"}, {"frequency_cm-1": 213, "symmetry": "A2", "relative_intensity": null, "raman_active": false, "kinetic_energy": "S 83%, P 16%", "motion": "shifts PS₄ groups"}, {"frequency_cm-1": 221, "symmetry": "B2 (∥ c)", "relative_intensity": 39, "raman_active": true, "kinetic_energy": "S 59%, Zn 38%", "motion": "stretches Zn–S"}, {"frequency_cm-1": 224, "symmetry": "A1", "relative_intensity": null, "raman_active": true, "kinetic_energy": "S 72%, Zn 24%", "motion": "stretches Zn–S"}, {"frequency_cm-1": 232, "symmetry": "B1", "relative_intensity": null, "raman_active": true, "kinetic_energy": "S 88%", "motion": "stretches Zn–S"}, {"frequency_cm-1": 237, "symmetry": "E (⊥ c)", "relative_intensity": 18, "raman_active": true, "kinetic_energy": "S 70%, Zn 25%", "motion": "stretches Zn–S"}, {"frequency_cm-1": 240, "symmetry": "E (⊥ c)", "relative_intensity": 0, "raman_active": true, "kinetic_energy": "S 58%, Zn 34%", "motion": "stretches Zn–S"}, {"frequency_cm-1": 240, "symmetry": "A2", "relative_intensity": null, "raman_active": false, "kinetic_energy": "S 76%, P 23%", "motion": "bends PS₄ groups"}, {"frequency_cm-1": 263, "symmetry": "B2 (∥ c)", "relative_intensity": 0, "raman_active": true, "kinetic_energy": "S 73%, P 21%", "motion": "bends PS₄ groups"}, {"frequency_cm-1": 263, "symmetry": "E (⊥ c)", "relative_intensity": 0, "raman_active": true, "kinetic_energy": "S 74%, P 24%", "motion": "bends PS₄ groups"}, {"frequency_cm-1": 274, "symmetry": "A2", "relative_intensity": null, "raman_active": false, "kinetic_energy": "S 99%", "motion": "turns PS₄ groups"}, {"frequency_cm-1": 276, "symmetry": "B2 (∥ c)", "relative_intensity": 2, "raman_active": true, "kinetic_energy": "S 83%", "motion": "turns PS₄ groups"}, {"frequency_cm-1": 281, "symmetry": "E (⊥ c)", "relative_intensity": 14, "raman_active": true, "kinetic_energy": "S 75%, Zn 25%", "motion": "turns PS₄ groups"}, {"frequency_cm-1": 309, "symmetry": "A1", "relative_intensity": null, "raman_active": true, "kinetic_energy": "S 96%", "motion": "bends PS₄ groups"}, {"frequency_cm-1": 316, "symmetry": "B1", "relative_intensity": null, "raman_active": true, "kinetic_energy": "S 91%", "motion": "bends PS₄ groups"}, {"frequency_cm-1": 324, "symmetry": "E (⊥ c)", "relative_intensity": 41, "raman_active": true, "kinetic_energy": "S 72%, Zn 24%", "motion": "bends PS₄ groups"}, {"frequency_cm-1": 336, "symmetry": "E (⊥ c)", "relative_intensity": 7, "raman_active": true, "kinetic_energy": "S 83%", "motion": "bends PS₄ groups"}, {"frequency_cm-1": 340, "symmetry": "A2", "relative_intensity": null, "raman_active": false, "kinetic_energy": "S 94%", "motion": "bends PS₄ groups"}, {"frequency_cm-1": 342, "symmetry": "A1", "relative_intensity": null, "raman_active": true, "kinetic_energy": "S 97%", "motion": "bends PS₄ groups"}, {"frequency_cm-1": 342, "symmetry": "B2 (∥ c)", "relative_intensity": 0, "raman_active": true, "kinetic_energy": "S 96%", "motion": "bends PS₄ groups"}, {"frequency_cm-1": 348, "symmetry": "B1", "relative_intensity": null, "raman_active": true, "kinetic_energy": "S 93%", "motion": "bends PS₄ groups"}, {"frequency_cm-1": 349, "symmetry": "E (⊥ c)", "relative_intensity": 11, "raman_active": true, "kinetic_energy": "S 80%, Zn 18%", "motion": "bends PS₄ groups"}, {"frequency_cm-1": 410, "symmetry": "B1", "relative_intensity": null, "raman_active": true, "kinetic_energy": "S 96%", "motion": "stretches P–S symmetrically"}, {"frequency_cm-1": 413, "symmetry": "A1", "relative_intensity": null, "raman_active": true, "kinetic_energy": "S 98%", "motion": "stretches P–S symmetrically"}, {"frequency_cm-1": 414, "symmetry": "E (⊥ c)", "relative_intensity": 1, "raman_active": true, "kinetic_energy": "S 96%", "motion": "stretches P–S symmetrically"}, {"frequency_cm-1": 467, "symmetry": "B2 (∥ c)", "relative_intensity": 83, "raman_active": true, "kinetic_energy": "P 63%, S 37%", "motion": "stretches P–S antisymmetrically"}, {"frequency_cm-1": 477, "symmetry": "E (⊥ c)", "relative_intensity": 44, "raman_active": true, "kinetic_energy": "P 61%, S 38%", "motion": "stretches P–S antisymmetrically"}, {"frequency_cm-1": 494, "symmetry": "A2", "relative_intensity": null, "raman_active": false, "kinetic_energy": "P 61%, S 39%", "motion": "stretches P–S antisymmetrically"}, {"frequency_cm-1": 539, "symmetry": "E (⊥ c)", "relative_intensity": 100, "raman_active": true, "kinetic_energy": "P 60%, S 40%", "motion": "stretches P–S antisymmetrically"}, {"frequency_cm-1": 547, "symmetry": "A1", "relative_intensity": null, "raman_active": true, "kinetic_energy": "P 63%, S 36%", "motion": "stretches P–S antisymmetrically"}, {"frequency_cm-1": 554, "symmetry": "B1", "relative_intensity": null, "raman_active": true, "kinetic_energy": "P 58%, S 42%", "motion": "stretches P–S antisymmetrically"}, {"frequency_cm-1": 608, "symmetry": "E (⊥ c)", "relative_intensity": 27, "raman_active": true, "kinetic_energy": "P 63%, S 36%", "motion": "stretches P–S antisymmetrically"}, {"frequency_cm-1": 610, "symmetry": "A2", "relative_intensity": null, "raman_active": false, "kinetic_energy": "P 63%, S 37%", "motion": "stretches P–S antisymmetrically"}, {"frequency_cm-1": 621, "symmetry": "B2 (∥ c)", "relative_intensity": 26, "raman_active": true, "kinetic_energy": "P 65%, S 35%", "motion": "stretches P–S antisymmetrically"}]}, "ground_state": {"method": "r²SCAN", "program": "dft", "energy_above_hull_meV_per_atom": 0, "magnetic_order": "none"}, "notes_on_the_results": {"notes": ["The second strongest line, at 467 cm⁻¹, is 83% as strong as the strongest, so a small error could make them change places.", "The Born charges, as means over directions and each element's atoms, are 2.06 for Zn, 2.96 for P and −1.51 for S. A line's dipole needn't follow from the mean Born charges, since their principal values run from −2.41 to −0.86 for S."]}, "run_times": {"this_property": ["r²SCAN DFPT Γ-point phonons, permittivity and Born charges with their ground state (26 atoms, 36 k-points, further k-points of its own for the field's response): 1.7 min on 16 vCPUs (AMD EPYC)."]}}